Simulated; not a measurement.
{"formula": "CuHF3", "space_group": "P2_1/c", "property": "magnetic ground state among collinear orders", "method": {"name": "r²SCAN", "program": "dft", "known_error": "On insulators without a U in our tests, it told rightly whether a magnet has a net moment or is an antiferromagnet in 124 of 135, missed measured ordered moments by 0.4 μB on average, and gave an order to 9 of 22 that really have none. Its competing phases and elements may have used any of our builds. Put on one zero, their energies agreed within 0.13 meV per atom in nine of ten, but about one magnetic run in fifty ended in another state."}, "notes": ["The moments are spins alone, and a site's is that within a sphere whose radius is about 0.4 of its atom's shortest bond.", "A label such as F2 counts that element's sites, in the structure's order."], "caution": "Some of these results are doubtful; see the notes after them.", "values": {"magnetic_order": "antiferromagnetic", "kind_of_order_is_decided_in_this_method": true, "net_moment_μB_per_formula_unit": 0.0, "site_moments_μB": {"Cu": [0.76, -0.76], "F2": [0.05, -0.05]}, "list_of_orders": [{"order": "the ground state's order (spins opposed in all of the Cu–Cu pairs at 3.21 Å, all at 3.36 Å, all at 3.45 Å and all at 5.26 Å)", "energy_meV_per_magnetic_atom": -10.4}, {"order": "spins opposed in all of the Cu–Cu pairs at 3.21 Å, all at 3.36 Å, all at 3.45 Å and none at 5.26 Å", "energy_meV_per_magnetic_atom": -10.3}, {"order": "spins opposed in none of the Cu–Cu pairs at 3.21 Å, none at 3.36 Å, all at 3.45 Å and none at 5.26 Å", "energy_meV_per_magnetic_atom": -9.8}, {"order": "spins opposed in none of the Cu–Cu pairs at 3.21 Å, none at 3.36 Å, all at 3.45 Å and all at 5.26 Å", "energy_meV_per_magnetic_atom": -9.4}, {"order": "parallel spins", "energy_meV_per_magnetic_atom": 0}]}, "structure": {"cell": {"a": 5.351, "b": 5.634, "c": 6.898, "beta": 93.03}, "sites": [["Cu", "4e", 0.1046, 0.2422, 0.0958], ["H", "4e", 0.4079, 0.7334, 0.402], ["F", "4e", 0.094, 0.1049, 0.347], ["F", "4e", 0.2242, 0.6189, 0.4625], ["F", "4e", 0.446, 0.1671, 0.6518]], "relaxed_in": "r²SCAN", "starting_structure": "a calculated one from the Alexandria database"}, "ground_state": {"method": "r²SCAN", "program": "dft", "energy_above_hull_meV_per_atom": 25}, "notes_on_the_results": {"notes": ["By their coarse meshes of k-points, the list's energies can be several meV off.", "Spins are opposed in all of the Cu–Cu pairs at 3.21 Å and in all at 3.36 Å. The spins form alternating (101) layers, 2.1 Å apart.", "This is the lowest state found from 14 collinear starts. The list's distances and energies, per Cu, are from rougher runs with fewer k-points, on the structure relaxed from parallel spins. With the full k-points, and relaxed only where that promised a gain, this state lies 10.4 meV per Cu below parallel spins. Relaxing this order promised next to no gain, so its structure is the one to which the parallel start relaxed. The list leaves out further states, from −4.0 up.", "Without a U, the gap in r²SCAN of a compound with moments on an open d shell can be several times too narrow."]}}